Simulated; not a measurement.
{"material": "amorphous SiO₂/largely crystalline HfO₂ with an oxide layer of 50% Ag and 50% V", "family": "dipole layers between amorphous silica and largely crystalline hafnia", "design": {"dopant": "Ag", "codopant": "V", "share": 50}, "added_cations_1e14_per_cm2": {"Ag": 3.63, "V": 3.63}, "method": "Learned potentials made this structure. NEP89 quenched the two films, and PET-MAD relaxed them, and then, with every mass set to 25 u, melted the middle of the stack at 5000 K, held it at 3200 K for 4.5 ps, cooled it to 1400 K in 9 ps and then to 100 K, and relaxed it. r²SCAN at 500 eV (PAW, Γ point, dipole correction) then relaxed it for up to 12 steps, towards 0.12 eV/Å. Atoms tagged 0 stayed where the potentials put them, and those tagged 2 moved as one body. The undoped stacks' and crystalline oxides' values were calculated beforehand in the DFT code, with the same PAW files. A threshold shift is the vacuum step of a blank, which is the same stack with a layer of HfO₂, less this stack's.", "check_against_measurements": "This method missed its check: for six elements, differences between mean shifts were 0.32 V off, where 0.25 was allowed and predicting no change gives 0.44. That supports a large change's direction, and not its size. The other quantities are unchecked. No measured shift was compared for Ag. No measured shift was compared for V.", "limits": "There is no silicon channel, gate metal or fixed charge, and the layer was put at the interface by hand. The potentials have no explicit long-range electrostatics. PET-MAD's energies favour large dipoles more than r²SCAN's do, so it probably exaggerates differences between layers. The slab's free faces can set its gap. The melt's height is fixed by an assumed volume for each oxide, which the added thickness mostly repeats.", "note": "This is one small glass. Its step scatters from glass to glass by 0.6 to 1.2 V, depending on the layer, so only the mean of many is a prediction. A state's shares are as the DFT code divides it among the atoms, and another division would give other shares.", "zero_of_the_shifts": "The blank only adds HfO₂ to HfO₂, which should shift nothing, yet its vacuum step lies 0.26 ± 0.05 V from that of the stack with no layer, for an unknown cause. So the zero of these shifts is unsure by about that much, and those from the blank were mostly more negative than the measured ones.", "threshold_shift_of_all_cells_V": {"mean": -0.588, "standard_error": 0.077, "cells": 123, "mean_from_the_stack_with_no_layer": -0.32}, "r2SCAN": {"vacuum_step_hafnia_less_silica_eV": -2.284, "slab_gap_eV": 1.374, "highest_filled_state_shares": {"Si": 0.03, "O": 0.46, "Hf": 0.0, "Ag": 0.5, "V": 0.01}, "lowest_empty_state_shares": {"Si": 0.0, "O": 0.23, "Hf": 0.04, "Ag": 0.0, "V": 0.72}, "threshold_shift_V": 0.668, "largest_force_left_eV_per_angstrom": 0.119, "dopants": {"Ag": {"effective_coordination_number": 3.23, "oxygen_bond_angstrom": 2.326, "share_of_its_oxygens_on_Si": 0.4, "share_of_its_oxygens_on_Hf": 0.5}, "V": {"effective_coordination_number": 3.79, "oxygen_bond_angstrom": 1.727, "share_of_its_oxygens_on_Si": 0.18, "share_of_its_oxygens_on_Hf": 0.65}}, "Si_O_Si_bridges": 44, "oxygens_on_one_Si": 8, "O_O_bonds": 0}, "structure_from_the_learned_potentials": {"cell_angstrom": [10.5, 10.5, 29.0], "elements": "Si O Si O O O O O O Si O O O O Si Si O Si O Si O O O O Si O Si Si O O Si O O Si Si Si O O O Si O Si O O O Si Si Si Si O O O O O O O O O O O Si Si O O Si O O Si O O O O Hf O O O O O O O O O O O Hf Hf Hf O Hf O O O O O Hf Hf O O Hf O Hf O O O Hf O O O O Hf Hf O O Hf O O O O Hf Hf O O Hf Hf O O Hf O O Hf O O O Hf Hf O O O Hf O Hf O Hf O Ag O V O O O O V Ag O O O V V O O Ag Ag O O", "tags": "11101010110010101110000110000110000010011010110111100110111000100001110011112122211211121222111221212222121122212221211121121112211112211221222211111111111111111111", "positions_angstrom": [[6.765, 9.134, 10.746], [10.43, 0.853, 10.104], [3.126, 9.609, 11.362], [9.895, 1.526, 6.066], [3.633, 4.516, 14.064], [2.95, 8.216, 5.344], [5.848, 3.695, 12.522], [3.954, 6.67, 8.769], [8.432, 3.142, 12.628], [9.884, 2.878, 13.268], [7.539, 0.433, 5.298], [5.524, 9.154, 5.269], [3.784, 8.737, 12.529], [8.316, 4.594, 7.71], [0.178, 0.326, 11.622], [4.426, 3.384, 8.592], [3.46, 2.565, 12.51], [7.206, 4.586, 8.89], [2.008, 2.327, 10.335], [0.412, 2.685, 6.609], [1.203, 8.597, 7.255], [1.874, 0.763, 8.233], [1.94, 2.366, 6.193], [7.26, 6.093, 9.479], [8.117, 6.436, 10.819], [10.326, 4.081, 6.044], [7.068, 9.426, 5.739], [8.041, 10.284, 8.339], [0.317, 2.795, 8.238], [5.542, 8.523, 9.911], [3.466, 2.036, 10.98], [9.375, 7.399, 7.289], [2.1, 6.208, 6.838], [9.219, 7.242, 5.672], [4.06, 9.236, 5.998], [2.875, 1.327, 7.043], [0.479, 4.08, 13.144], [3.12, 4.274, 8.263], [8.546, 5.795, 5.347], [7.296, 3.968, 11.841], [6.566, 9.838, 12.196], [1.636, 7.568, 6.065], [7.842, 7.981, 11.105], [5.764, 4.244, 8.238], [7.409, 3.64, 10.234], [4.573, 3.324, 13.422], [8.265, 1.59, 6.174], [4.216, 8.249, 9.021], [0.577, 6.822, 10.449], [4.519, 2.93, 10.137], [7.54, 10.228, 9.84], [0.289, 7.352, 5.139], [3.415, 0.221, 6.0], [9.662, 6.026, 10.673], [3.011, 8.828, 9.93], [9.588, 9.929, 8.003], [7.513, 5.556, 12.041], [9.622, 9.719, 12.128], [1.641, 10.162, 11.776], [7.849, 1.303, 7.753], [10.303, 8.498, 8.053], [2.657, 5.803, 8.313], [1.489, 5.941, 9.417], [7.112, 9.356, 7.371], [8.732, 4.411, 6.166], [4.313, 8.902, 7.55], [8.168, 8.371, 5.138], [0.994, 1.7, 9.23], [3.934, 0.496, 10.991], [0.083, 8.141, 9.594], [4.19, 2.051, 7.689], [7.878, 3.098, 5.673], [1.748, 3.8, 14.608], [2.552, 6.004, 18.213], [0.682, 0.903, 20.088], [4.366, 3.198, 19.894], [0.7, 4.366, 23.861], [0.936, 8.544, 19.39], [4.202, 4.367, 23.861], [0.701, 9.616, 23.862], [9.453, 1.957, 21.852], [4.229, 0.647, 20.069], [2.123, 1.89, 15.077], [7.702, 9.615, 23.861], [8.979, 1.204, 15.989], [5.853, 7.184, 19.672], [4.598, 10.012, 18.107], [4.203, 9.615, 23.862], [2.582, 1.845, 19.638], [5.952, 9.932, 22.042], [5.95, 1.959, 21.852], [9.453, 9.932, 22.041], [4.972, 3.498, 17.034], [9.897, 2.635, 14.886], [2.424, 7.3, 19.778], [2.451, 8.465, 23.432], [4.198, 7.175, 23.799], [7.668, 0.861, 20.305], [9.453, 3.216, 23.434], [8.26, 9.885, 16.391], [4.202, 5.8, 22.331], [7.704, 4.366, 23.862], [7.704, 7.174, 23.802], [4.203, 1.925, 23.809], [0.175, 10.207, 18.448], [2.452, 4.684, 22.043], [3.989, 8.387, 19.194], [9.339, 1.298, 18.068], [9.453, 4.68, 22.039], [5.952, 3.215, 23.435], [9.453, 8.464, 23.433], [7.215, 2.26, 16.194], [0.702, 7.174, 23.806], [4.204, 0.553, 22.336], [2.446, 7.211, 21.848], [9.077, 8.96, 18.678], [0.703, 1.925, 23.808], [7.717, 6.475, 20.156], [0.834, 4.864, 18.125], [9.553, 7.25, 19.61], [2.454, 1.963, 21.854], [8.295, 0.568, 14.14], [9.165, 2.299, 19.778], [2.452, 3.217, 23.436], [2.418, 9.642, 15.18], [9.776, 6.089, 18.037], [4.09, 4.667, 18.57], [5.953, 4.683, 22.044], [5.953, 7.208, 21.85], [6.074, 2.023, 19.78], [6.392, 8.986, 18.893], [5.88, 1.112, 18.004], [5.65, 5.859, 18.23], [7.703, 0.55, 22.334], [0.702, 5.802, 22.332], [0.049, 3.569, 19.365], [4.15, 5.99, 20.266], [7.702, 1.924, 23.804], [0.704, 0.552, 22.335], [7.501, 3.344, 19.377], [7.704, 5.799, 22.332], [9.455, 7.208, 21.85], [5.952, 8.465, 23.432], [2.453, 9.936, 22.045], [7.752, 4.993, 17.715], [1.095, 4.656, 16.163], [7.267, 8.808, 17.245], [7.613, 7.284, 16.923], [1.304, 7.121, 11.823], [0.752, 6.057, 20.203], [8.126, 8.396, 14.042], [2.255, 0.505, 16.061], [4.891, 9.045, 14.4], [0.448, 0.252, 16.47], [4.086, 0.778, 16.442], [5.078, 2.352, 14.623], [5.513, 2.102, 16.327], [8.135, 9.7, 13.14], [2.421, 3.323, 18.316], [0.083, 1.592, 12.596], [1.264, 8.428, 13.624], [3.248, 6.457, 12.79], [5.599, 9.108, 16.532], [2.389, 0.266, 18.127]]}, "structure_after_r2SCAN": {"cell_angstrom": [10.5, 10.5, 29.0], "elements": "Si O Si O O O O O O Si O O O O Si Si O Si O Si O O O O Si O Si Si O O Si O O Si Si Si O O O Si O Si O O O Si Si Si Si O O O O O O O O O O O Si Si O O Si O O Si O O O O Hf O O O O O O O O O O O Hf Hf Hf O Hf O O O O O Hf Hf O O Hf O Hf O O O Hf O O O O Hf Hf O O Hf O O O O Hf Hf O O Hf Hf O O Hf O O Hf O O O Hf Hf O O O Hf O Hf O Hf O Ag O V O O O O V Ag O O O V V O O Ag Ag O O", "tags": "11101010110010101110000110000110000010011010110111100110111000100001110011112122211211121222111221212222121122212221211121121112211112211221222211111111111111111111", "positions_angstrom": [[6.749, 9.142, 10.735], [10.41, 0.852, 10.091], [3.092, 9.637, 11.348], [9.895, 1.526, 6.066], [3.527, 4.57, 14.04], [2.95, 8.216, 5.344], [5.768, 3.792, 12.525], [3.954, 6.67, 8.769], [8.339, 3.171, 12.632], [9.814, 2.939, 13.213], [7.539, 0.433, 5.298], [5.524, 9.154, 5.269], [3.743, 8.787, 12.534], [8.316, 4.594, 7.71], [0.146, 0.357, 11.619], [4.426, 3.384, 8.592], [3.417, 2.59, 12.494], [7.201, 4.602, 8.88], [1.986, 2.334, 10.331], [0.412, 2.685, 6.609], [1.203, 8.597, 7.255], [1.874, 0.763, 8.233], [1.94, 2.366, 6.193], [7.259, 6.113, 9.461], [8.111, 6.455, 10.803], [10.326, 4.081, 6.044], [7.068, 9.426, 5.739], [8.041, 10.284, 8.339], [0.317, 2.795, 8.238], [5.522, 8.524, 9.921], [3.444, 2.053, 10.968], [9.375, 7.399, 7.289], [2.1, 6.208, 6.838], [9.219, 7.242, 5.672], [4.06, 9.236, 5.998], [2.875, 1.327, 7.043], [0.385, 4.158, 13.061], [3.12, 4.274, 8.263], [8.546, 5.795, 5.347], [7.226, 4.019, 11.836], [6.539, 9.852, 12.184], [1.636, 7.568, 6.065], [7.837, 8.002, 11.091], [5.764, 4.244, 8.238], [7.369, 3.674, 10.24], [4.488, 3.392, 13.404], [8.265, 1.59, 6.174], [4.203, 8.251, 9.018], [0.568, 6.827, 10.446], [4.508, 2.942, 10.14], [7.525, 10.237, 9.836], [0.289, 7.352, 5.139], [3.415, 0.221, 6.0], [9.653, 6.034, 10.668], [2.996, 8.836, 9.928], [9.588, 9.929, 8.003], [7.487, 5.599, 12.032], [9.586, 9.76, 12.151], [1.611, 10.196, 11.779], [7.849, 1.303, 7.753], [10.303, 8.498, 8.053], [2.657, 5.803, 8.313], [1.496, 5.95, 9.427], [7.112, 9.356, 7.371], [8.732, 4.411, 6.166], [4.313, 8.902, 7.55], [8.168, 8.371, 5.138], [0.984, 1.698, 9.222], [3.91, 0.514, 10.979], [0.073, 8.144, 9.594], [4.19, 2.051, 7.689], [7.878, 3.098, 5.673], [1.611, 3.904, 14.561], [2.398, 6.157, 18.176], [0.527, 1.042, 20.058], [4.219, 3.371, 19.854], [0.546, 4.544, 23.82], [0.781, 8.688, 19.34], [4.048, 4.545, 23.821], [0.547, 9.794, 23.821], [9.299, 2.135, 21.811], [4.084, 0.823, 20.04], [2.018, 2.01, 15.061], [7.548, 9.792, 23.82], [8.867, 1.337, 15.938], [5.706, 7.333, 19.623], [4.479, 10.168, 18.093], [4.049, 9.793, 23.821], [2.43, 2.007, 19.592], [5.798, 10.11, 22.001], [5.796, 2.137, 21.812], [9.299, 10.11, 22.0], [4.844, 3.626, 17.007], [9.864, 2.73, 14.843], [2.276, 7.461, 19.734], [2.297, 8.643, 23.392], [4.044, 7.353, 23.758], [7.518, 1.041, 20.269], [9.299, 3.393, 23.394], [8.134, 10.027, 16.361], [4.048, 5.978, 22.291], [7.55, 4.544, 23.822], [7.55, 7.351, 23.761], [4.049, 2.103, 23.768], [0.026, 10.352, 18.404], [2.298, 4.862, 22.002], [3.845, 8.541, 19.158], [9.212, 1.448, 18.03], [9.299, 4.857, 21.998], [5.798, 3.393, 23.394], [9.299, 8.642, 23.392], [7.118, 2.397, 16.181], [0.548, 7.351, 23.765], [4.049, 0.731, 22.295], [2.292, 7.389, 21.807], [8.923, 9.098, 18.627], [0.549, 2.102, 23.767], [7.568, 6.631, 20.116], [0.702, 5.005, 18.076], [9.403, 7.386, 19.553], [2.3, 2.14, 21.813], [8.225, 0.653, 14.109], [9.037, 2.455, 19.732], [2.298, 3.395, 23.396], [2.322, 9.758, 15.184], [9.631, 6.215, 18.002], [3.944, 4.824, 18.519], [5.799, 4.86, 22.003], [5.799, 7.386, 21.809], [5.94, 2.215, 19.745], [6.257, 9.138, 18.886], [5.779, 1.252, 18.0], [5.497, 6.016, 18.184], [7.549, 0.728, 22.294], [0.548, 5.98, 22.291], [-0.049, 3.704, 19.347], [3.998, 6.146, 20.222], [7.548, 2.101, 23.763], [0.55, 0.73, 22.294], [7.38, 3.514, 19.35], [7.55, 5.977, 22.292], [9.301, 7.386, 21.809], [5.798, 8.643, 23.391], [2.299, 10.114, 22.004], [7.604, 5.107, 17.577], [0.983, 4.778, 16.12], [7.152, 8.968, 17.244], [7.469, 7.435, 16.928], [1.283, 7.154, 11.823], [0.606, 6.214, 20.167], [8.078, 8.474, 14.074], [2.14, 0.628, 16.051], [4.801, 9.159, 14.411], [0.32, 0.357, 16.432], [3.974, 0.927, 16.446], [4.994, 2.43, 14.612], [5.406, 2.224, 16.315], [8.089, 9.756, 13.139], [2.287, 3.47, 18.266], [0.023, 1.645, 12.568], [1.266, 8.457, 13.626], [3.232, 6.52, 12.79], [5.479, 9.264, 16.531], [2.248, 0.439, 18.092]]}, "run_times": ["melt and quench of 2 cells with the learned potential PET-MAD, 64 runs (164 atoms): 2,254 to 5,257 s each on 4 vCPUs (AMD EPYC, Intel Xeon).", "r²SCAN relaxation, 126 runs (164 atoms): 85 to 1,202 s each on 16 vCPUs (AMD EPYC, Intel Xeon).", "HSE06 single point, 4 runs (164 atoms): 884 to 1,703 s each on 16 vCPUs (Intel Xeon)."]}